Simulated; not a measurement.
{"formula": "SrPd3Sb", "space_group": "Imma", "property": "electric field gradients and quadrupole couplings", "method": {"name": "r²SCAN", "program": "our DFT code", "known_error": "In our tests on 74 crystals, 83 quadrupole couplings of various elements lay typically 10% from the measured ones, and within 25% four times in five, though small ones can be far off."}, "notes": ["The gradients are for atoms at rest. Vzz is the tensor's principal value of largest size. A coupling is the size of eQVzz/h, for the isotope's tabulated quadrupole moment Q (Stone, IAEA, INDC(NDS)-0833, 2021). A site's number counts its element's sites in the structure's order.", "Spin–orbit coupling is left out, which can move the gradients at and beside Sb. In our tests it moved some heavy elements' by next to nothing, and Bi's in Bi₂Se₃ by over half."], "caution": "Some of these results are doubtful; see the notes after them.", "values": {"sites": {"Sr": {"Vzz_1e21_V_per_m2": 1.28, "asymmetry": 0.2, "isotope": "87Sr", "quadrupole_coupling_size_MHz": 9.42, "highest_NQR_line_MHz": 1.57}, "Pd1": {"Vzz_1e21_V_per_m2": -7.05, "asymmetry": 0.68, "isotope": "105Pd", "quadrupole_coupling_size_MHz": 112, "highest_NQR_line_MHz": 31.4}, "Pd2": {"Vzz_1e21_V_per_m2": -6.4, "asymmetry": 0.07, "isotope": "105Pd", "quadrupole_coupling_size_MHz": 102, "highest_NQR_line_MHz": 30.6}, "Sb": {"Vzz_1e21_V_per_m2": 12.0, "asymmetry": 0.25, "Vzz_axis": "at 82° to its shortest bond (to Pd)", "isotope": "121Sb", "quadrupole_coupling_size_MHz": 158, "highest_NQR_line_MHz": 46.8}}}, "structure": {"cell": {"a": 5.601, "b": 9.198, "c": 8.811}, "sites": [["Sr", "4e", 0, 0.25, 0.468], ["Pd", "4e", 0, 0.25, 0.8495], ["Pd", "8g", 0.25, 0.5082, 0.25], ["Sb", "4a", 0, 0, 0]], "relaxed_in": "r²SCAN", "starting_structure": "a calculated one from the Alexandria database"}, "ground_state": {"method": "r²SCAN", "program": "our DFT code", "energy_above_hull_meV_per_atom": 54, "magnetic_order": "none"}, "notes_on_the_results": {"notes": ["By Löwdin's projections, Sb's p orbital along the axis of Vzz holds 1.14 electrons, and the two across it 1.22 each on average. These counts move charge from anions to cations, so they compare only between sites with like neighbours, and to about 0.03 electron. In our tests an imbalance of under 0.2 electron followed the gradient poorly.", "The gradient at Pd1 and Pd2 is what is left of large parts that cancel. In our repeats of gradients over 0.3 × 10²¹ V/m² that passed our other checks, our DFT code's and VASP's sizes differed by over a quarter at 3 of 36 sites of Pd and 12 of 55 of Pt.", "At Sr, Pd1 and Pd2, a coarser mesh of k-points may change the gradient by up to a quarter, or by 0.04 × 10²¹ V/m² where it is small.", "The remaining notes are on the crystal's structure and ground state.", "Another structure of this formula, one built by analogy with a form of SrPd₃P, in space group I4_1md, lies 51 meV per atom below the crystal."]}, "run_times": {"this_property": ["Our DFT code, r²SCAN single point with electric field gradients, 2 runs (10 atoms): 17 s (864 k-points) and 31 s (2,048 k-points) on 16 vCPUs (Intel Xeon).", "Our DFT code, r²SCAN single point (10 atoms, 384 k-points): 46 s on 4 vCPUs (Intel Xeon).", "Together these used 16 vCPU-minutes."]}}